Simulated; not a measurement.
{"formula": "TmFeO3", "space_group": "Pnma", "property": "the electronic and static permittivities, Born charges and optical vibrations at Γ", "method": {"name": "the dielectric response, starting from the crystal as relaxed in r²SCAN0", "program": "our DFT code", "run_in": "r²SCAN, with HSE06's ε∞", "as_run": ["A magnet's response isn't set up here in r²SCAN0, so the crystal was relaxed again in r²SCAN. Its cell is then 1.1% larger, and its gap on the k-mesh is 1.70 eV."], "in_general": "Perturbation theory gives the electronic permittivity and, except in most magnets, the Born charges. Where it can't take the ground state's functional, another stands in. Harmonic vibrations give the ions' part. Against measurements, r²SCAN's electronic permittivity was typically 5% off (HSE06's 2%), at worst 31% high or 66% low, and the top frequency 3%. Across 120 crystals, r²SCAN's static permittivity was typically 4% off below 20, and 21% above. Our DFT code gives the electrons' response and force constants. A repeat uses VASP. Our own scripts take slopes where runs give only forces or Berry phases, impose symmetry and sum rules, find the modes, and apply Gonze and Lee's formulas.", "caveats": ["Our DFT code calculated the vibrations at Γ and the Born charges in r²SCAN, from the forces and the Berry phases with atoms moved, for the relaxed crystal, in its magnetic order. Perturbation theory here doesn't take that functional with spin, so the electronic permittivity is HSE06's, on the same structure. In our tests HSE06's electronic permittivity was 5% below the measured one in MnO, and 7 to 25% below PBEsol+U's in four oxides.", "Our PAW files hold the 4f electrons of Tm in the core, as those of a trivalent ion, so its 4f moments and levels are left out unless a method treats that shell by name."]}, "notes": ["A magnet's response isn't set up here in r²SCAN0, so the crystal was relaxed again in r²SCAN. Its cell is then 1.1% larger, and its gap on the k-mesh is 1.70 eV.", "Our DFT code calculated the vibrations at Γ and the Born charges in r²SCAN, from the forces and the Berry phases with atoms moved, for the relaxed crystal, in its magnetic order. Perturbation theory here doesn't take that functional with spin, so the electronic permittivity is HSE06's, on the same structure. In our tests HSE06's electronic permittivity was 5% below the measured one in MnO, and 7 to 25% below PBEsol+U's in four oxides."], "structure": {"cell": {"a": 5.52, "b": 7.526, "c": 5.183}, "sites": [["Tm", "4c", 0.0713, 0.25, 0.479], ["Fe", "4a", 0, 0, 0], ["O", "4c", 0.4541, 0.25, 0.6205], ["O", "8d", 0.1937, 0.5617, 0.6906]], "relaxed_in": "r²SCAN0", "starting_structure": "a measured one from the Crystallography Open Database"}, "values": {"electronic_permittivity": "4.93 (in HSE06, on the structure from r²SCAN)", "static_permittivity": 28.4, "refractive_index": "2.221 (in HSE06, on the structure from r²SCAN)", "birefringence": "0.059 (in HSE06, on the structure from r²SCAN)", "lowest_optical_vibration_at_Γ_in_cm⁻¹": "70 (in r²SCAN)", "highest_vibration_at_Γ_without_the_longitudinal_shift_in_cm⁻¹": "631 (in r²SCAN)", "highest_vibration_at_Γ_with_the_longitudinal_shift_in_cm⁻¹": 698}, "notes_on_the_results": {"notes": ["Electronic permittivity ε∞, with the ions held: 5.07 along a, 4.81 along b and 4.93 along c, with a mean of 4.93. Well below the gap and above the vibrations, the mean gives a refractive index of 2.221, and the birefringence is 0.059.", "Born charges in e, as means over directions: Tm +3.80 (principal values +3.53, +3.69 and +4.16), Fe +4.30, O1 −2.71 (principal values −3.34, −2.81 and −1.96), O2 −2.70 (principal values −3.54, −2.39 and −2.15).", "Static permittivity, with the ions free and the cell held: 26.3 along a, 31.7 along b and 27.2 along c, with a mean of 28.4. Of the 23.5 that the ions add to the mean, 4.41 comes from the vibration at 144 cm⁻¹ (kinetic energy 59% O, 27% Tm and 14% Fe), 3.32 from that at 232 cm⁻¹ (57% O and 38% Fe) and 3.22 from that at 240 cm⁻¹ (69% Fe and 28% O). The lowest vibration that adds 0.1 or more is at 109 cm⁻¹ (79% Tm and 18% Fe), and adds 0.15. The polar vibrations' mean frequency, weighted by what each adds and taken over inverse squares, is 213 cm⁻¹.", "Optical vibrations at Γ, without the longitudinal shift, run from 70 to 631 cm⁻¹, and number 57. The lowest one's kinetic energy is 77% Tm and 14% O, and the highest one's 100% O. With the field that a long polar wave brings, the highest frequency in any direction is 698 cm⁻¹, and that vibration's kinetic energy is 81% O and 15% Fe.", "For comparison, the crystal was relaxed again and calculated wholly in PBEsol, with a U of 3.5 eV on Fe. Its volume there is 0.2% smaller. That gives a mean electronic permittivity of 6.37 and a static one of 27.0, with the lowest vibration at 67 cm⁻¹."]}, "run_times": {"this_calculation": ["Our DFT code, r²SCAN single point (20 atoms, 54 k-points, spin-polarised): 22 s on 4 vCPUs (Intel Xeon).", "Our DFT code, r²SCAN single point (20 atoms, 200 k-points, spin-polarised): 14 s on 16 vCPUs (AMD EPYC).", "Our DFT code, r²SCAN relaxation (20 atoms, 54 k-points, spin-polarised, 6 steps): 11 s on 16 vCPUs (AMD EPYC).", "Our DFT code, r²SCAN single point with band energies, 2 runs (20 atoms, 200 k-points, spin-polarised): 25 s (bands at 10 k-points) and 52 s (bands at 101 k-points) on 16 vCPUs (Intel Xeon).", "Our DFT code, r²SCAN finite-difference Γ-point phonons with their ground state (20 atoms, 72 k-points, spin-polarised): 7.1 min on 16 vCPUs (AMD EPYC).", "Our DFT code, r²SCAN single point with Berry-phase polarisation, 18 runs (20 atoms, 144 k-points, spin-polarised): 82 s to 3.4 min each on 16 vCPUs, summing to 37 min.", "Our DFT code, HSE06 single point (20 atoms, 24 k-points, spin-polarised): 2.0 min on 16 vCPUs (Intel Xeon).", "Our DFT code, HSE06 DFPT permittivity and Born charges with their ground state (20 atoms, 24 k-points, spin-polarised): 15 min on 32 vCPUs (Intel Xeon).", "Our DFT code, PBEsol+U single point (20 atoms, 54 k-points, spin-polarised): 31 s on 4 vCPUs (Intel Xeon).", "Our DFT code, PBEsol+U single point (20 atoms, 200 k-points, spin-polarised): 15 s on 16 vCPUs (AMD EPYC).", "Our DFT code, PBEsol+U relaxation (20 atoms, 54 k-points, spin-polarised, 6 steps): 67 s on 16 vCPUs (Intel Xeon).", "Our DFT code, PBEsol+U single point with band energies, 2 runs (20 atoms, 200 k-points, spin-polarised): 20 s (bands at 35 k-points) and 21 s (bands at 101 k-points) on 16 vCPUs (AMD EPYC).", "Our DFT code, PBEsol+U DFPT Γ-point phonons, permittivity and Born charges with their ground state (20 atoms, 72 k-points, 288-point k-mesh for the field's response in a reduced basis, spin-polarised): 15 min on 16 vCPUs (AMD EPYC).", "Together these used 25 vCPU-hours."]}}